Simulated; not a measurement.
{"formula": "TlCdBr3", "space_group": "Pnma", "property": "large polarons", "method": {"name": "r²SCAN+rVV10, by Fröhlich's model and Feynman's solution of it, from the band masses, the Born charges and the vibrations at Γ, with the response to a field in r²SCAN", "program": "dft", "known_error": "In our tests on six simple semiconductors and halides, the electrons' coupling lay within 20% of the value that follows from measurements in five (listed by Devreese, arXiv:cond-mat/0004497) and was half of it in CuCl (whose measured phonon we took from memory), and holes, edges of d or f bands and compounds of Pb, Bi or Po weren't tested."}, "notes": ["Spin–orbit coupling is left out. Where an edge is made of the levels of Tl or Br, other than s levels, it can change that carrier's mass severalfold, and the other values change with the mass.", "Masses are in electron masses, at the polar phonons' energy from each band edge, and α is the Fröhlich coupling. The model leaves out short-range forces, which can trap a carrier whatever its α.", "Here k is in the reciprocal vectors of the cell that is given.", "The remaining notes are on the crystal's structure and ground state.", "Without spin–orbit coupling, the gap in r²SCAN+rVV10 of a halide of Tl or Pb is typically about 10% too narrow.", "With spin–orbit coupling a gap in r²SCAN+rVV10 is usually too narrow, so it needn't be nearer the real one than the gap without."], "structure": {"cell": {"a": 9.331, "b": 4.115, "c": 15.331}, "sites": [["Tl", "4c", 0.0666, 0.25, 0.1758], ["Cd", "4c", 0.3333, 0.25, 0.9431], ["Br", "4c", 0.2093, 0.25, 0.7856], ["Br", "4c", 0.3361, 0.25, 0.5067], ["Br", "4c", 0.4744, 0.25, 0.1056]], "relaxed_in": "r²SCAN+rVV10", "starting_structure": "a measured one from the Crystallography Open Database"}, "values": {"electron_frohlich_coupling": null, "electron_polaron_binding_meV": null, "electron_polaron_mass_m_e": null, "hole_frohlich_coupling": 6.31, "hole_polaron_binding_meV": null, "hole_polaron_mass_m_e": null, "mean_longitudinal_polar_phonon_meV": 15}, "ground_state": {"method": "r²SCAN+rVV10", "program": "dft", "energy_above_hull_meV_per_atom": 0, "magnetic_order": "none"}, "notes_on_the_results": {"notes": ["ε∞ is 4.56 and ε₀ is 14.1, and 1/ε∞ − 1/ε₀, as a mean over directions, is 0.148. The longitudinal polar modes that screen most lie between 10 and 21 meV.", "Electrons, at the zone-boundary point k = (0, 0, 0.5): the conductivity mass is 0.59, and α uses ⟨√m⟩² = 0.71, over 2 bands. Summed over the polar modes, α is 3.93, and with a mean phonon of 15 meV the length √(ħ/2mω) is 19.2 Å. The polaron is bound by 60.7 meV, and its mass is 1.8. With the band's anisotropy, the coupling adds to the polaron's mass, to first order, as α = 4.72 would in a round band. The bands' mixing, which is left out, would make the polaron heavier. By direction and band, the masses run from about 0.26 to 3.1 or more, so one mass stands for them only roughly. None of these numbers for the electrons counts as a value, since in r²SCAN+rVV10 another valley at a point near k = (0, 0.47, 0), or a flat stretch of the band, lies within 0.05 eV of their edge, and the model leaves that out.", "Holes, at Γ: the conductivity mass is 1.3, and α uses ⟨√m⟩² = 1.9. Summed over the polar modes, α is 6.31, and with a mean phonon of 15 meV the length √(ħ/2mω) is 11.9 Å. The polaron is bound by 104 meV, and its mass is 15. With the band's anisotropy, the coupling adds to the polaron's mass, to first order, as α = 7.80 would in a round band. By direction and band, the masses run from about 0.64 to 4.6 or more, so one mass stands for them only roughly. The polaron's binding and mass count as no value, since so strongly coupled a carrier may well trap itself and hop, which a large polaron's model doesn't describe. At the zone-boundary point k = (0, 0, 0.5) the valence bands are within 0.04 eV of this edge, which a parabola with that conductivity mass wouldn't be, so the holes' values are rough.", "Each band within 0.12 eV of an edge is calculated out to 0.4 Å⁻¹ from it, and interpolated smoothly between the calculated directions. The conductivity mass is from the carriers' mean squared speed in those bands, by Boltzmann's weights. Their kT is set to two fifths of the phonons' energy, so that a parabolic band's current would be carried at that energy.", "For the coupling and the range of masses, a band is taken as a parabola in each direction, which understates α and the polaron's mass where it flattens further out. Where it doesn't reach the phonons' energy, the parabola is fitted where it comes nearest to that, and is rough. In the coupling, a split-off band counts by its Boltzmann factor at 300 K, or is left out if it's over 0.04 eV away and flat in some direction. A polaron's mass is the conductivity mass times the factor that Feynman's whole solution gives for the ellipsoid that best fits its band."]}, "run_times": {"this_property": ["r²SCAN+rVV10 finite-difference Γ-point phonons with their ground state (20 atoms, 16 k-points): 64 s on 16 vCPUs (AMD EPYC).", "r²SCAN DFPT permittivity and Born charges with their ground state (20 atoms, 16 k-points, further k-points of its own for the field's response): 24 s on 16 vCPUs (AMD EPYC).", "r²SCAN+rVV10 single point with band energies, 3 runs (20 atoms, 16 k-points): from 8 s (bands at 14 k-points) to 15 s (bands at 56 k-points) on 16 vCPUs (AMD EPYC), summing to 38 s.", "r²SCAN+rVV10 single point with band energies (20 atoms, 16 k-points, bands at 7 k-points): 17 s on 4 vCPUs (AMD EPYC).", "Together these used 35 vCPU-minutes."]}}